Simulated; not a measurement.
{"formula": "ZrNi3Si2", "space_group": "P6/mmm", "property": "Bader charges", "method": {"name": "r²SCAN, with Bader's analysis of the density", "program": "our DFT code", "known_error": "In our tests on over 100 crystals, our DFT code's and VASP's mean charges of an element differed by 0.01 e in the median, and by about 0.3 e at most, in perchlorates, where our DFT code's match a calculation with all the electrons."}, "notes": ["A Bader charge is not an oxidation state: in a salt it's usually smaller, and in an alloy it also counts how the atoms share the space.", "Our own script averages the atoms' charges, and gives any maximum of the density on a bond between two like atoms of a non-metal or metalloid to those atoms.", "Electrons between the atoms, as in an electride, count as an atom's unless the density has a maximum there.", "The remaining notes are on the crystal's structure and ground state.", "r²SCAN can give a metal moments that are too large, or that the real one lacks, and can choose the wrong order."], "caution": "The crystal's structure or ground state is in some doubt; see the notes after the results.", "values": {"mean_charges_e": {"Zr": 1.67, "Ni": -0.59, "Si": 0.05}, "mean_basin_volumes_Å3": {"Zr": 14.0, "Ni": 12.9, "Si": 12.3}}, "structure": {"cell": {"a": 4.969, "c": 3.617}, "sites": [["Zr", "1a", 0, 0, 0], ["Ni", "3g", 0.5, 0, 0.5], ["Si", "2c", "1/3", "2/3", 0]], "relaxed_in": "r²SCAN", "starting_structure": "a calculated one from the Alexandria database"}, "ground_state": {"method": "r²SCAN", "program": "our DFT code", "energy_above_hull_meV_per_atom": 76, "magnetic_order": "ferromagnetic"}, "notes_on_the_results": {"notes": ["The remaining notes are on the crystal's structure and ground state.", "The crystal lies 76 meV per atom above another structure of this formula, one from Alexandria in space group C2/m."]}, "run_times": {"this_property": ["Our DFT code, r²SCAN single point with Bader charges (6 atoms, 1,400 k-points, spin-polarised): 88 s on 4 vCPUs (Intel Xeon)."]}}